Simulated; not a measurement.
{"formula": "LaCuMnSe3", "space_group": "P2_1/m", "property": "effective masses", "method": {"name": "r²SCAN without spin–orbit coupling or phonons, as the bare bands' conductivity masses, averaged over each edge's carriers at 300 K", "program": "The DFT code and BoltzTraP2 26.3.1", "known_error": "We have no test on magnets, whose masses depend strongly on the functional."}, "notes": ["A carrier's mass is the harmonic mean over directions.", "The distance to the next band is the least at one k-point, among the states within 0.1 eV of the edge.", "The moments are held in their order, which a real crystal may have lost at 300 K. Another order, even of nearly the same energy, can halve or double a heavy mass.", "The remaining notes are on the crystal's structure and ground state.", "r²SCAN can choose the wrong magnetic order, or give one to a crystal that really has none."], "caution": "The crystal's structure or ground state is in some doubt; see the notes after the results.", "structure": {"cell": {"a": 7.999, "b": 4.011, "c": 8.756, "beta": 103.53}, "sites": [["La", "2e", 0.1911, 0.25, 0.244], ["Cu", "2e", 0.0772, 0.25, 0.5791], ["Mn", "2e", 0.6646, 0.25, 0.1546], ["Se", "2e", 0.1014, 0.25, 0.8641], ["Se", "2e", 0.5657, 0.25, 0.8433], ["Se", "2e", 0.7589, 0.25, 0.4765]], "relaxed_in": "r²SCAN", "starting_structure": "a calculated one from the Alexandria database"}, "values": {"electron_mass_mₑ": 0.64, "electron_masses_by_direction_mₑ": {"at 4° from a": 0.39, "along b": 0.58, "at 4° from the normal to the ab plane": 2.5}, "electron_density_of_states_mass_mₑ": 0.79, "effective_density_of_conduction_states_at_300_K_per_cm3": 1.8e+19, "distance_to_the_next_conduction_band_of_its_spin_eV": 0.22, "hole_mass_mₑ": 1.7, "hole_masses_by_direction_mₑ": {"along b": 0.62, "along a": 6.3, "normal to the ab plane": 37}, "hole_density_of_states_mass_mₑ": 3.1, "effective_density_of_valence_states_at_300_K_per_cm3": 1.4e+20, "distance_to_the_next_valence_band_of_its_spin_eV": 0.11}, "ground_state": {"method": "r²SCAN", "program": "dft", "energy_above_hull_meV_per_atom": 24, "magnetic_order": "antiferromagnetic"}, "notes_on_the_results": {"notes": ["The magnetic cell is twice as large as the crystal's primitive cell. That folds the bands, so the next band can be the same one, brought from another wavevector.", "The remaining notes are on the crystal's structure and ground state.", "Without a U, the gap in r²SCAN of a compound with moments on an open d shell can be several times too narrow."]}, "run_times": {"this_property": ["r²SCAN single point with band energies, 6 runs (24 atoms, 80 k-points, spin-polarised): from 60 s (bands at 50 k-points) to 3.1 min (bands at 320 k-points) on 16 vCPUs (AMD EPYC), summing to 14 min.", "BoltzTraP2, band interpolation and Boltzmann transport (24 atoms, 14 bands, 789 irreducible k-points): 26 s on 4 vCPUs (Intel Xeon).", "Together these used 3.8 vCPU-hours."]}}